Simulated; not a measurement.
{"formula": "YF3", "space_group": "Pnma", "property": "a dopant's or impurity's charge states, levels and formation energy", "of": {"defect": "interstitial Ar"}, "series": ["Guests between the atoms in YF3 (Pnma)", "Ar between the atoms in different crystals"], "results": {"r²SCAN": {"method": {"name": "r²SCAN supercell at one k-point, searched from several starting structures in PBEsol, corrected for its size, and set against HSE06's band edges, with the energies of the states that are stable or nearly so from a larger supercell of 192 atoms", "program": "VASP 6.6.1 for the supercells and the alignment of the band edges, and our DFT code for the host's permittivities, gap in HSE06 and competing phases, with our own scripts for the search, the relaxations and the size correction", "known_error": "As it's run here, against 10 measured levels of interstitials (all in Si or Ge), this method was 0.08 eV off on average, or 7% of the gap (18% at worst), where guessing mid-gap is 27% off. Any that it didn't find in the gap (2) count as at its edge. That passed our mark. The tests of the method as it's run here weren't blind: the calculation, and our rules for which values count, were refined after results on those cases had been seen, though nothing was fitted to them. Formation energies were checked only for 8 interstitial 3d metals in Si, and were 0.43 eV (16%) from measured ones on average, and mostly too low.", "formation_energies": "They are VASP's, all lowered by 0.03 eV, which is our DFT code's difference from it on single points at a charge of 0, each with its own elements. That is because VASP's PAW files here are lighter."}, "values": {"host_band_gap_in_HSE06_eV": 10.26, "stable_charges": [0, -2, -4], "further_charges_may_be_stable": true, "transition_levels": [{"charges": "0/-2", "above_valence_band_eV": 9.04, "below_conduction_band_eV": 1.21}, {"charges": "-2/-4", "above_valence_band_eV": 9.85, "below_conduction_band_eV": 0.41}], "formation_energy_with_fermi_level_at_valence_band_top_eV": {"0": 5.26, "-1": 14.38, "-2": 23.34, "-3": 33.29, "-4": 43.04}, "formation_energy_with_fermi_level_in_mid_gap_eV": 5.26, "growth_for_these_energies": {"favours_the_defect": "most", "chemical_potentials_from_elements_at_0_K_eV": {"Ar": 0.0}, "in_equilibrium_with": ["elemental Ar"]}}, "bader_charges": {"method": "Bader's partition of r²SCAN's density in our DFT code, on VASP's structures and spins, in units of e. They are usually much smaller than formal charges.", "by_the_cell's_charge": {"+2": {"guest": 0.03, "nearest_neighbours": [{"element": "Y", "count": 3, "mean_charge": 2.41, "in_the_perfect_crystal": 2.43}, {"element": "F", "count": 10, "mean_charge": -0.8, "in_the_perfect_crystal": -0.81}]}, "+1": {"guest": 0.03, "nearest_neighbours": [{"element": "Y", "count": 3, "mean_charge": 2.41, "in_the_perfect_crystal": 2.43}, {"element": "F", "count": 10, "mean_charge": -0.8, "in_the_perfect_crystal": -0.81}]}, "0": {"guest": 0.02, "nearest_neighbours": [{"element": "Y", "count": 3, "mean_charge": 2.41, "in_the_perfect_crystal": 2.43}, {"element": "F", "count": 12, "mean_charge": -0.81, "in_the_perfect_crystal": -0.81}]}, "−2": {"guest": 0.0, "nearest_neighbours": [{"element": "Y", "count": 3, "mean_charge": 2.17, "in_the_perfect_crystal": 2.43}, {"element": "F", "count": 11, "mean_charge": -0.81, "in_the_perfect_crystal": -0.81}]}, "−4": {"guest": -0.01, "nearest_neighbours": [{"element": "Y", "count": 3, "mean_charge": 2.02, "in_the_perfect_crystal": 2.43}, {"element": "F", "count": 10, "mean_charge": -0.82, "in_the_perfect_crystal": -0.81}]}}}, "second_code": {"method": "Our DFT code repeated the stable states in r²SCAN as single points on VASP's structures and spins, with its own PAW files and its own energies of the elements. It then searched each for a lower electronic state, with the spin free and the atoms held. The structures, the band edges, any change in a larger supercell and any hydrogen-like estimate are taken from the first calculation, so those aren't checked.", "levels_above_valence_band": {"(0/−2)": {"VASP_eV": 9.04, "dft_eV": 9.03, "difference_as_percent_of_the_gap": -0.2}, "(−2/−4)": {"VASP_eV": 9.85, "dft_eV": 9.84, "difference_as_percent_of_the_gap": -0.1}}, "formation_energy_from_the_elements_in_mid_gap": {"VASP_eV": 5.29, "dft_eV": 5.26, "difference_as_percent": -0.5}, "search_by_charge": {"+2": "It found no state more than 0.05 eV lower.", "+1": "It found no state more than 0.05 eV lower.", "0": "It found no state more than 0.05 eV lower.", "−2": "It found no state more than 0.05 eV lower.", "−4": "It found no state more than 0.05 eV lower."}}}, "HSE06": {"method": {"name": "HSE06 supercell at one k-point, with the atoms relaxed from where r²SCAN left them after a search in PBEsol, and also from where the other hybrid did, and corrected for its size, with r²SCAN's changes of energy in a larger supercell of 192 atoms", "program": "Our DFT code, after the semilocal runs in VASP 6.6.1, with our own scripts for the search, the relaxations and the size correction", "known_error": "As it's run here, against 9 measured levels of interstitials (all in Si or Ge), this method was 0.13 eV off on average, or 12% of the gap (28% at worst), where guessing mid-gap is 26% off. Any that it didn't find in the gap (2) count as at its edge. That missed our pass mark, since it lacked over a fifth of the levels. It gave no value for 1 more. The tests of the method as it's run here weren't blind: the calculation, and our rules for which values count, were refined after results on those cases had been seen, though nothing was fitted to them."}, "values": {"host_band_gap_eV": 10.22, "stable_charges": null, "transition_levels": [{"charges": "+2/+1", "above_valence_band_eV": null, "below_conduction_band_eV": null}, {"charges": "+1/0", "above_valence_band_eV": null, "below_conduction_band_eV": null}, {"charges": "0/-2", "above_valence_band_eV": 9.08, "below_conduction_band_eV": 1.14}, {"charges": "-2/-4", "above_valence_band_eV": 9.96, "below_conduction_band_eV": 0.26}]}}, "DD-RSH-CAM": {"method": {"name": "DD-RSH-CAM supercell at one k-point, with the atoms relaxed from where r²SCAN left them after a search in PBEsol, and also from where the other hybrid did, and corrected for its size, with r²SCAN's changes of energy in a larger supercell of 192 atoms", "program": "Our DFT code, after the semilocal runs in VASP 6.6.1, with our own scripts for the search, the relaxations and the size correction", "known_error": "As it's run here, against 9 measured levels of interstitials (all in Si or Ge), this method was 0.23 eV off on average, or 20% of the gap (54% at worst), and mostly too high, where guessing mid-gap is 26% off. Any that it didn't find in the gap (2) count as at its edge. That missed our pass mark, since it lacked over a fifth of the levels. It gave no value for 1 more. The tests of the method as it's run here weren't blind: the calculation, and our rules for which values count, were refined after results on those cases had been seen, though nothing was fitted to them."}, "values": {"host_band_gap_eV": 13.52, "stable_charges": null, "transition_levels": [{"charges": "+2/+1", "above_valence_band_eV": null, "below_conduction_band_eV": null}, {"charges": "+1/0", "above_valence_band_eV": null, "below_conduction_band_eV": null}, {"charges": "0/-2", "above_valence_band_eV": 11.52, "below_conduction_band_eV": 1.99}, {"charges": "-2/-4", "above_valence_band_eV": 12.48, "below_conduction_band_eV": 1.04}]}}}, "agreement": "This defect has no settled list of stable charges in HSE06 or DD-RSH-CAM, so the functionals aren't compared on those, or on whether it has donor or acceptor levels. Of the levels that can be compared, (−2/−4) differs most: r²SCAN, HSE06 and DD-RSH-CAM put it 96%, 97% and 92% of the way up their gaps, and differ by 5% of the gap. Levels that aren't settled in HSE06 and DD-RSH-CAM are left out of this comparison, and may differ more. These results aren't independent: the hybrids start from r²SCAN's structures and spins, or from each other's, and try no other charge, and r²SCAN takes HSE06's band edges.", "formation_energy_from_the_elements_in_mid_gap": {"about": "The guest comes from its element at 0 K, and any atom that it replaces returns to its own, so no compound limits their chemical potentials. The Fermi level is in the middle of HSE06's gap, and each method has its own lowest charge there. The elements have r²SCAN's structures and magnetic orders in each method, but for weak moments and moves worth under 0.05 eV, and any change that r²SCAN found in a larger supercell is added in each. Unless it's noted otherwise, the r²SCAN and rev-vdW-DF2 values are VASP's, shifted by our DFT code's difference from it on single points in r²SCAN. The HSE06 value comes from the same code and supercells as its levels, with no dispersion forces. The rev-vdW-DF2 value comes from single points in VASP on r²SCAN's structures and spins, at each charge within 0.5 eV of the lowest in r²SCAN. HSE06's and rev-vdW-DF2's formation energies haven't been checked against measurements.", "r²SCAN": {"program": "VASP, shifted towards our DFT code", "charge": 0, "energy_eV": 5.26}, "HSE06": {"program": "our DFT code", "charge": 0, "energy_eV": 5.52, "by_charge_with_fermi_level_at_valence_band_top_eV": {"0": 5.52, "−2": 23.69, "−4": 43.61}}, "rev-vdW-DF2": {"program": "VASP, shifted towards our DFT code", "charge": 0, "energy_eV": 5.14}, "agreement": {"on_the_sign": "they agree", "spread_eV": 0.38, "spread_as_percent_of_the_mean_size": 7}}, "explaining_quantities": {"about": "These are for the first supercell, and the charges that came out stable, except those whose energy is only an estimate. Each functional relaxes from the last one's structure, and stops once it's predicted to gain under 8 meV more (16 in r²SCAN, after its first step), so distances may be a few hundredths of an Å off its own minimum, or still the last one's. One k-point can split bonds that should be equal, by as much as 6% for a soft centre in a narrow gap, and so a splitting of that size doesn't show a real distortion. A guest's move off its site may be false too. Orbitals are Kohn–Sham ones at the supercell's one k-point, which misses the band edges, and count from that functional's own valence-band top with no correction for the cell's charge, so they aren't transition levels. The nearest atoms needn't all be bonded.", "host_band_edges_on_r²SCAN's_structure_with_the_mean_potentials_aligned": {"r²SCAN": {"valence_band_top_eV": 0.0, "conduction_band_bottom_eV": 8.68}, "HSE06": {"valence_band_top_eV": -1.09, "conduction_band_bottom_eV": 9.17}}, "host_static_permittivity_in_r²SCAN_principal_values": [9.2, 9.3, 14.2], "r²SCAN": {"moments_and_shares": "within VASP's atomic spheres", "by_charge": {"+2": {"is_settled": false, "nearest_atoms_Å": {"Y": [2.64, 2.7, 2.81], "F": [2.65, 2.67, 2.69, 2.69, 2.73, 2.73, 2.8, 2.86, 2.89]}, "largest_move_of_a_host_atom_Å": 2.75, "the_cell's_moment_μB": 0, "highest_filled_orbital": {"eV": 0.1, "percent_on_the_guest": 0}, "lowest_empty_orbital": {"eV": 1.13, "percent_on_the_guest": 0}}, "+1": {"is_settled": false, "nearest_atoms_Å": {"F": [2.58, 2.6, 2.65, 2.65, 2.71, 2.78, 2.78, 2.83, 2.93], "Y": [2.63, 2.67, 2.84]}, "largest_move_of_a_host_atom_Å": 2.51, "the_cell's_moment_μB": 1, "moment_on_the_guest_μB": 0.0, "highest_filled_orbital": {"eV": 0.22, "percent_on_the_guest": 1}, "lowest_empty_orbital": {"eV": 2.34, "percent_on_the_guest": 0}}, "0": {"nearest_atoms_Å": {"F": [2.62, 2.62, 2.62, 2.62, 2.72, 2.76, 2.78, 2.84, 2.9], "Y": [2.7, 2.71, 2.84]}, "largest_move_of_a_host_atom_Å": 2.47, "the_cell's_moment_μB": 0, "highest_filled_orbital": {"eV": 1.0, "percent_on_the_guest": 0}, "lowest_empty_orbital": {"eV": 8.24, "percent_on_the_guest": 2}}, "-2": {"nearest_atoms_Å": {"F": [2.6, 2.64, 2.68, 2.71, 2.72, 2.79, 2.84, 2.85, 2.86], "Y": [2.72, 2.83, 2.85]}, "largest_move_of_a_host_atom_Å": 2.53, "the_cell's_moment_μB": 0, "highest_filled_orbital": {"eV": 6.69, "percent_on_the_guest": 1}, "lowest_empty_orbital": {"eV": 8.21, "percent_on_the_guest": 3}}, "-4": {"nearest_atoms_Å": {"F": [2.63, 2.63, 2.68, 2.69, 2.73, 2.76, 2.78, 2.93, 2.94], "Y": [2.79, 2.86, 2.95]}, "largest_move_of_a_host_atom_Å": 2.81, "the_cell's_moment_μB": 0, "highest_filled_orbital": {"eV": 7.22, "percent_on_the_guest": 0}, "lowest_empty_orbital": {"eV": 8.25, "percent_on_the_guest": 0}}}}, "HSE06": {"moments_and_shares": "Hirshfeld's and Voronoi's, in our DFT code", "by_charge": {"+2": {"is_settled": false, "nearest_atoms_Å": {"Y": [2.63, 2.71, 2.82], "F": [2.63, 2.66, 2.69, 2.71, 2.72, 2.75, 2.8, 2.87, 2.89]}, "largest_move_of_a_host_atom_Å": 2.73, "the_cell's_moment_μB": 0, "highest_filled_orbital": {"eV": 0.11, "percent_on_the_guest": 0}, "lowest_empty_orbital": {"eV": 3.52, "percent_on_the_guest": 0}}, "+1": {"is_settled": false, "nearest_atoms_Å": {"F": [2.58, 2.6, 2.64, 2.66, 2.71, 2.78, 2.8, 2.83, 2.94], "Y": [2.63, 2.69, 2.84]}, "largest_move_of_a_host_atom_Å": 2.53, "the_cell's_moment_μB": 1, "moment_on_the_guest_μB": 0.0, "highest_filled_orbital": {"eV": 0.21, "percent_on_the_guest": 1}, "lowest_empty_orbital": {"eV": 4.45, "percent_on_the_guest": 0}}, "0": {"is_settled": false, "nearest_atoms_Å": {"F": [2.62, 2.62, 2.62, 2.64, 2.72, 2.75, 2.79, 2.85, 2.89], "Y": [2.7, 2.72, 2.85]}, "largest_move_of_a_host_atom_Å": 2.49, "the_cell's_moment_μB": 0, "highest_filled_orbital": {"eV": 0.92, "percent_on_the_guest": 0}, "lowest_empty_orbital": {"eV": 9.81, "percent_on_the_guest": 9}}, "-2": {"is_settled": false, "nearest_atoms_Å": {"F": [2.61, 2.65, 2.67, 2.71, 2.73, 2.78, 2.83, 2.86, 2.86], "Y": [2.73, 2.86, 2.87]}, "largest_move_of_a_host_atom_Å": 2.54, "the_cell's_moment_μB": 0, "highest_filled_orbital": {"eV": 7.48, "percent_on_the_guest": 1}, "lowest_empty_orbital": {"eV": 9.8, "percent_on_the_guest": 8}}, "-4": {"is_settled": false, "nearest_atoms_Å": {"F": [2.62, 2.64, 2.68, 2.7, 2.75, 2.75, 2.78, 2.92, 2.95], "Y": [2.81, 2.9, 2.97]}, "largest_move_of_a_host_atom_Å": 2.83, "the_cell's_moment_μB": 0, "highest_filled_orbital": {"eV": 7.99, "percent_on_the_guest": 0}, "lowest_empty_orbital": {"eV": 9.74, "percent_on_the_guest": 1}}}}, "DD-RSH-CAM": {"moments_and_shares": "Hirshfeld's and Voronoi's, in our DFT code", "by_charge": {"+2": {"is_settled": false, "nearest_atoms_Å": {"F": [2.62, 2.66, 2.7, 2.71, 2.71, 2.76, 2.79, 2.86, 2.89], "Y": [2.63, 2.71, 2.82]}, "largest_move_of_a_host_atom_Å": 2.72, "the_cell's_moment_μB": 0, "highest_filled_orbital": {"eV": 0.04, "percent_on_the_guest": 0}, "lowest_empty_orbital": {"eV": 9.61, "percent_on_the_guest": 0}}, "+1": {"is_settled": false, "nearest_atoms_Å": {"F": [2.58, 2.6, 2.64, 2.67, 2.7, 2.8, 2.81, 2.83, 2.94], "Y": [2.64, 2.69, 2.84]}, "largest_move_of_a_host_atom_Å": 2.52, "the_cell's_moment_μB": 1, "moment_on_the_guest_μB": 0.0, "highest_filled_orbital": {"eV": 0.51, "percent_on_the_guest": 2}, "lowest_empty_orbital": {"eV": 8.94, "percent_on_the_guest": 0}}, "0": {"is_settled": false, "nearest_atoms_Å": {"F": [2.62, 2.62, 2.62, 2.65, 2.72, 2.75, 2.81, 2.86, 2.91], "Y": [2.71, 2.72, 2.86]}, "largest_move_of_a_host_atom_Å": 2.5, "the_cell's_moment_μB": 0, "highest_filled_orbital": {"eV": 0.82, "percent_on_the_guest": 0}, "lowest_empty_orbital": {"eV": 13.31, "percent_on_the_guest": 9}}, "-2": {"is_settled": false, "nearest_atoms_Å": {"F": [2.62, 2.66, 2.66, 2.72, 2.74, 2.78, 2.78, 2.85, 2.88], "Y": [2.72, 2.88, 2.88]}, "largest_move_of_a_host_atom_Å": 2.54, "the_cell's_moment_μB": 0, "highest_filled_orbital": {"eV": 9.01, "percent_on_the_guest": 1}, "lowest_empty_orbital": {"eV": 13.3, "percent_on_the_guest": 8}}, "-4": {"is_settled": false, "nearest_atoms_Å": {"F": [2.63, 2.64, 2.69, 2.69, 2.75, 2.76, 2.79, 2.93, 2.95], "Y": [2.83, 2.87, 2.99]}, "largest_move_of_a_host_atom_Å": 2.85, "the_cell's_moment_μB": 0, "highest_filled_orbital": {"eV": 9.73, "percent_on_the_guest": 0}, "lowest_empty_orbital": {"eV": 13.12, "percent_on_the_guest": 1}}}}}, "structure": {"host": {"relaxed_in": "r²SCAN", "relaxed_by": "our DFT code", "cell": {"a": 6.373, "b": 6.861, "c": 4.377}, "sites": [["Y", "4c", 0.1311, 0.25, 0.0619], ["F", "4c", 0.4773, 0.25, 0.9116], ["F", "8d", 0.1653, 0.5632, 0.8795]], "starting_structure": "a measured one from the Crystallography Open Database"}, "defect_in_r²SCAN": {"supercell_vectors_Å": [[6.373, -6.861, 4.377], [-6.373, -6.861, -4.377], [6.373, 0.0, -8.753]], "the_16_nearest_atoms_from_the_guest_by_charge_Å": {"+2, not settled": [["Y", -0.96, 0.04, -2.45], ["F", 1.0, -1.21, 2.13], ["F", 0.99, 1.25, 2.13], ["F", -1.16, 2.08, -1.25], ["F", -2.16, -1.25, 1.01], ["Y", 2.55, 0.0, 0.9], ["F", -1.17, -2.06, -1.35], ["F", -2.17, 1.3, 1.03], ["F", 0.97, -1.2, -2.34], ["Y", -0.97, 0.02, 2.64], ["F", 1.01, 1.34, -2.32], ["F", 2.06, -2.02, -0.12], ["F", 2.15, 2.07, -0.05], ["F", -0.18, -3.3, 0.76], ["F", -3.05, 0.02, -1.51], ["F", -0.15, 3.35, 0.8]], "+1, not settled": [["F", -0.9, -1.0, -2.2], ["F", 0.91, 2.16, 1.14], ["Y", 0.93, 0.17, 2.46], ["F", 2.18, -1.1, -1.02], ["F", 1.16, -1.96, 1.36], ["Y", -2.52, 0.17, -0.86], ["F", -0.98, 1.43, -2.08], ["F", -2.12, -1.76, 0.34], ["F", 2.14, 1.44, -1.04], ["F", -0.94, -1.11, 2.43], ["Y", 0.98, 0.2, -2.65], ["F", -1.03, 1.41, 2.35], ["F", -2.12, 2.23, 0.11], ["F", 0.19, -3.14, -0.79], ["F", 3.0, 0.22, 1.5], ["F", -3.37, 0.23, 1.34]], "0": [["F", -0.89, 2.3, -0.87], ["F", 1.09, -0.97, 2.17], ["F", -1.15, -1.94, -1.32], ["F", -2.12, -1.05, 1.14], ["Y", 2.55, 0.28, 0.86], ["Y", -1.0, 0.52, -2.46], ["F", 0.92, -0.98, -2.37], ["F", 1.01, 1.51, 2.08], ["F", 2.14, -1.78, -0.12], ["Y", -0.89, 0.27, 2.68], ["F", -2.08, 1.53, 1.18], ["F", 1.13, 1.47, -2.23], ["F", -2.79, 0.3, -1.21], ["F", -0.13, -3.06, 0.83], ["F", 2.18, 2.31, -0.1], ["Y", 0.78, -3.09, -1.56]], "-2": [["F", -0.87, 2.3, -0.83], ["F", -1.09, -2.07, -1.23], ["F", 1.06, -1.01, 2.24], ["F", -2.1, -1.15, 1.27], ["F", 1.02, -1.07, -2.28], ["Y", 2.55, 0.18, 0.92], ["F", 1.03, 1.45, 2.14], ["Y", -1.08, 0.52, -2.56], ["F", -2.68, 0.0, -0.94], ["F", -2.09, 1.48, 1.25], ["Y", -0.88, 0.22, 2.7], ["F", 2.16, -1.87, -0.05], ["F", 1.15, 1.46, -2.21], ["F", 2.17, 2.25, -0.03], ["F", -0.11, -3.11, 0.91], ["Y", 0.81, -3.15, -1.5]], "-4": [["F", 0.87, 2.3, 0.92], ["F", 1.08, -2.17, 1.02], ["F", -1.15, -1.14, 2.13], ["F", -0.96, -1.18, -2.21], ["F", 2.1, -1.21, -1.25], ["F", -0.97, 1.39, -2.17], ["F", 2.06, 1.39, -1.23], ["Y", -2.55, 0.05, -1.13], ["Y", 0.76, 0.61, 2.69], ["F", -1.29, 1.5, 2.16], ["F", -2.19, -1.96, -0.11], ["Y", 0.92, 0.09, -2.8], ["F", -2.24, 2.22, -0.17], ["F", 3.16, -0.07, 1.09], ["F", 0.13, -3.29, -1.08], ["F", -3.42, 0.17, 0.92]]}}}, "notes": {"on all the methods": ["Where this defect is positive or negative, the Ar atom itself probably stays neutral, and the carriers lie mostly on the host's atoms, so those levels aren't Ar's own. It wasn't tested whether the same distortion would hold them without the Ar, and no barrier to it was calculated.", "Charges from +2 to −4 were calculated, in a supercell of 96 atoms whose images lie 10.3 Å apart. There, at one mean-value k-point, away from Γ, VASP relaxed 136 defect structures with PBEsol, and then, with r²SCAN, the best at each charge that the defect held. A relaxation stops, often at its first step in the second functional, once it is predicted to gain under 4 meV more in the first or 8 meV in the second (16 after its first step), and that gain is counted. One that runs out of steps may have up to 50 meV left. The size correction (after Kumagai and Oba) uses a static permittivity of 9.2 to 14.2 by axis. Of the structures in PBEsol, 84 began from random places, at charges of +2, +1, 0, −1, −2, −3 and −4. Where PBEsol left other forms near the best there, the lowest few were relaxed in r²SCAN too. That stage, with its finds carried to nearby charges, lowered the first supercell's own state by 0.26 eV at +2, 0.18 eV at +1, 0.17 eV at 0, 0.17 eV at −1, 0.64 eV at −2, 0.72 eV at −3 and 1.44 eV at −4. Since the first supercell's size can decide between close structures, five more of them, at charges of +2, +1 and 0, were relaxed in r²SCAN in a larger one too. No clearly lower state came of that.", "Only its likeliest places and some random ones were calculated, so a lower one may have been missed.", "A guest that takes a host atom's site, and leaves that atom between the others, can count as this defect too, but the search often misses such forms. The values aren't compared with those of the two as separate defects, which may cost less.", "At a charge of +2, +1, 0, −2 and −4 it has in effect taken one F's site in the first supercell, so the atom without a site is the host's.", "Only the nearest neighbours are listed, so longer bonds may be left out.", "Every value leaves out spin–orbit coupling, which in r²SCAN hardly changes the host's gap.", "The host was relaxed with its symmetry kept. On a coarser k-mesh that both codes took, VASP's gap with the supercell's PAW files differs from our DFT code's in HSE06 by −0.010 eV (−0.1%), and in DD-RSH-CAM by −0.026 eV (−0.2%).", "DD-RSH-CAM's share of exact exchange comes from the electronic permittivity in r²SCAN, and wasn't made self-consistent. Fitted to the screening in the random-phase approximation on r²SCAN's bands, its inverse range is 1.52 Å⁻¹.", "The search can still miss a lower structure. In 91 settled defects of a random sample, twelve further random starting structures at each charge that they held lowered the least energy at some Fermi level by over 0.1 eV in 11, in r²SCAN's first supercell. The median of those falls was 0.4 eV (17% of the gap), and the largest 1.9 eV. Counting unstable charges too, 27 of 424 states fell by over 0.1 eV. This record's values include no such further random structures.", "At a charge of +2, +1, 0 and −1, the stage with random starts replaced the search's earlier state, for a gain of under 0.5 eV. That earlier state may not have gone on to any larger supercell or hybrid, where it could be the lower. ", "To scale any error here, 0.1 eV is 0.98% of this crystal's gap in HSE06. The tests and other runs of ours that the methods' notes cite mostly used earlier builds of the programs."], "on r²SCAN": ["Aligned by the mean electrostatic potential, HSE06's valence-band top lies 1.09 eV below r²SCAN's, and its conduction-band bottom 0.48 eV above r²SCAN's, whose gap is 8.68 eV with the supercell's settings. Unless it is said below, a deep level stays put while those edges move, so its depth changes by that edge's shift.", "With r²SCAN, VASP also relaxed the states that are stable or nearly so in a larger supercell, of 192 atoms whose images lie 13.7 Å apart, and corrected them likewise. That changed their energies by +0.13 eV at +2, +0.02 eV at +1, +0.10 eV at 0, +0.15 eV at −1, +0.16 eV at −2, +0.25 eV at −3 and +0.59 eV at −4. The results include those changes, while the structures and the relaxation that follows a capture are the first cell's. Any other charge takes the change of the nearest one that was repeated. Counting from the valence-band top, the first cell alone gave (+2/+1) at 1.39 eV; (+1/0) at 2.40 eV; (0/−2) at 9.01 eV; (−2/−4) at 9.64 eV. Not all of that is settled. A still larger cell might move (+2/+1) and (−2/−4) by up to as much again, either way.", "The level (0/−2) takes more than one electron at once, but there the charge −1 lies 0.09 eV higher, so near that a negative U isn't shown. The level (−2/−4) takes more than one electron at once (negative U), and there the charge −3 lies 0.10 eV higher.", "At a charge of 0, it has 12 F at 2.62 to 3.18 Å and 3 Y at 2.70 to 2.84 Å, and 2 F atoms have moved 1.9 to 2.5 Å away from it. At a charge of +1, with one unpaired electron and 83% of the atoms' spin on two F, it has 10 F at 2.58 to 3.08 Å and 3 Y at 2.63 to 2.84 Å, and one F atom has moved 2.5 Å away from it. At a charge of +2, it has 3 Y at 2.64 to 2.81 Å and 10 F at 2.65 to 2.98 Å, and 2 F atoms have moved 2.2 to 2.7 Å away from it, and two F have formed a bond of 1.68 Å. At a charge of −2, it has 11 F at 2.60 to 3.12 Å and 3 Y at 2.72 to 2.85 Å, and 2 F atoms have moved 1.9 to 2.5 Å away from it. At a charge of −4, it has 10 F at 2.63 to 3.16 Å and 3 Y at 2.79 to 2.95 Å, and 3 F atoms have moved 2.2 to 2.8 Å off their sites.", "The following capture's numbers are only for information, and aren't settled, since the energy of one of its two charges isn't. At a charge of +1 the defect can capture an electron from the conduction-band bottom, which frees 7.78 eV. The atoms then rearrange, by 13.1 amu^½ Å in mass-weighted distance, and give 2.72 eV to phonons, so the emission peaks at 5.06 eV. Of that relaxation, 0.52 eV is the correction for the cell's size, mostly for the ions' polarisation beyond it. The motion and its forces are only those within the cell. An atom moves by 1.5 Å or more, even to the nearest copy of the final structure. Any error in HSE06's gap passes into these energies. So this capture's relaxation probably includes a step from one well to another, which one pair of parabolas doesn't describe, and no phonon energy, Huang–Rhys factor, barrier or width is given.", "At a charge of −4 at least one starting structure didn't settle, or moved atoms too far out for this cell, and is left out.", "At a charge of +1, but for the move of the valence-band top to HSE06's, holes are bound hardly more deeply than in the perfect crystal, if at all, and may lie on the host. So that charge isn't counted. Whether a charge more positive than 0 is stable isn't known, since that turns on an energy that this method can't give.", "These numbers aren't settled, and are only for information. With the Fermi level at the valence-band top, the formation energy came out at 1.51 eV at a charge of +2 and 2.78 eV at +1. Counted from the valence-band top, the runs put the level (+2/+1) at 1.27 eV and the level (+1/0) at 2.48 eV.", "The level (−2/−4) lies inside r²SCAN's own conduction band, and would leave the gap if it moved with that edge to HSE06's. By this method, the last electron at a charge of −2 and −4 is bound hardly more deeply, if at all, than one that traps itself in the perfect crystal, which gains 1.32 eV with its self-interaction avoided. So it may belong or pass to the host, and those charges may not be stable. HSE06 often makes so wide a gap too narrow, by a few tenths of an eV or, in the widest, by over 2 eV, so levels may lie further from one edge or both than is given, and one just inside the true gap may be missed. The edges' error also passes into the formation energies of charged states, and of those with a shallow or localised carrier.", "The chemical potentials rest on energies at 0 K in r²SCAN, by our DFT code, of the elements, the host and any competing phases, each relaxed within its symmetry and searched for lower magnetic states in small cells. Those phases were picked from lists of known and predicted crystals by earlier calculations and learned potentials' estimates, so one may have been missed. Unmeasured cells that seem to be only the host with a little of the guest weren't counted.", "Between the charges +2 and +1 this Ar's Bader charge changes by only 0.01 e, so the carriers that make that difference probably lie mostly on the host's atoms.", "Between the charges +1 and 0 this Ar's Bader charge changes by only 0.01 e, so the carriers that make that difference probably lie mostly on the host's atoms.", "Between the charges 0 and −2 this Ar's Bader charge changes by only 0.02 e, so the carriers that make that difference probably lie mostly on the host's atoms.", "Between the charges −2 and −4 this Ar's Bader charge changes by only 0.01 e, so the carriers that make that difference probably lie mostly on the host's atoms."], "on HSE06": ["Our DFT code then relaxed the perfect cell and nine of the defect's structures in HSE06, on the same lattice. The perfect cell's atoms moved by up to 0.01 Å, which gained 0.02 eV, and the defect's structures were given the same moves beforehand. The valence-band top and the gap of 10.23 eV are HSE06's by our DFT code for the crystal's own cell, whose atoms were relaxed likewise, but on a k-mesh and with its symmetry kept. That narrowed the gap by 0.03 eV.", "The study in r²SCAN has these doubts. At a charge of +1, but for the move of the valence-band top to HSE06's, holes are bound hardly more deeply than in the perfect crystal, if at all, and may lie on the host. So that charge isn't counted. Whether a charge more positive than 0 is stable isn't known, since that turns on an energy that this method can't give. The hybrid started only from its structures and what those became in the other hybrid, so a level beside a charge of +1 isn't settled here either.", "At each structure's end our DFT code searched for a lower electronic state, with the net spin free. The atoms were held in that search, so it can miss a state that is lower only once they have moved. For the states that count it found none more than 0.03 eV lower.", "At a charge of +2 the defect was also relaxed from the structure and spin that it has in DD-RSH-CAM, which gave no clearly lower state that it holds tightly. At a charge of −3 the defect was also relaxed from the structure and spin that it has in DD-RSH-CAM, which gave no clearly lower state that it holds tightly.", "With r²SCAN, VASP also relaxed the states that are stable or nearly so in a larger supercell, of 192 atoms whose images lie 13.7 Å apart, and corrected them likewise. That changed their energies by +0.13 eV at +2, +0.02 eV at +1, +0.10 eV at 0, +0.15 eV at −1, +0.16 eV at −2, +0.25 eV at −3 and +0.59 eV at −4. HSE06 wasn't run in that cell, and its energies at those charges are given the same changes. A still larger cell might move a level by up to as much again, either way. Any other charge takes the change of the nearest one that was repeated.", "As the Fermi level rises through the gap, the defect's charge seems to go from +2 to +1, then 0, then −2, then −4. (+2/+1) isn't settled, and came out 1.11 eV above the valence-band top and 9.12 eV below the conduction-band bottom. (+1/0) isn't settled, and came out 2.33 eV above the valence-band top and 7.90 eV below the conduction-band bottom. (0/−2) lies 9.08 eV above the valence-band top and 1.14 eV below the conduction-band bottom. It takes more than one electron at once (negative U), and there the charge −1 lies 0.12 eV higher. (−2/−4) lies 9.96 eV above the valence-band top and 0.26 eV below the conduction-band bottom. It takes more than one electron at once (negative U), and there the charge −3 lies 0.18 eV higher.", "Counting from the valence-band top, the study from r²SCAN's energies, in HSE06's gap of 10.26 eV on r²SCAN's structure, has (+2/+1) at 1.27 eV; (+1/0) at 2.47 eV; (0/−2) at 9.04 eV; (−2/−4) at 9.85 eV. Not all of that study's levels are settled.", "At a charge of 0, it has 12 F at 2.62 to 3.19 Å and 3 Y at 2.70 to 2.85 Å, and 2 F atoms have moved 1.9 to 2.5 Å away from it. At a charge of +1, with one unpaired electron and 90% of the atoms' spin on two F, it has 10 F at 2.58 to 3.08 Å and 3 Y at 2.63 to 2.84 Å, and one F atom has moved 2.5 Å away from it. At a charge of +2, it has 3 Y at 2.63 to 2.82 Å and 10 F at 2.63 to 2.99 Å, and 2 F atoms have moved 2.3 to 2.7 Å away from it, and two F have formed a bond of 1.56 Å. At a charge of −2, it has 11 F at 2.61 to 3.12 Å and 3 Y at 2.73 to 2.87 Å, and 2 F atoms have moved 1.9 to 2.5 Å away from it. At a charge of −4, it has 10 F at 2.62 to 3.16 Å and 3 Y at 2.81 to 2.97 Å, and 3 F atoms have moved 2.2 to 2.8 Å off their sites.", "The defect's own relaxation in HSE06 gained 0.15 eV at +2, 0.04 eV at +1, 0.02 eV at 0, 0.03 eV at −1, 0.05 eV at −2, 0.05 eV at −3 and 0.07 eV at −4.", "The following capture's numbers are only for information, and aren't settled, since its level isn't. At a charge of +1 the defect can capture an electron from the conduction-band bottom, which frees 7.90 eV. The atoms then rearrange, by 13.1 amu^½ Å in mass-weighted distance, and give 3.14 eV to phonons, so the emission peaks at 4.76 eV. Of that relaxation, 0.52 eV is the correction for the cell's size, mostly for the ions' polarisation beyond it. The motion and its forces are only those within the cell. An atom moves by 1.5 Å or more, even to the nearest copy of the final structure. Any error in HSE06's gap passes into these energies. So this capture's relaxation probably includes a step from one well to another, which one pair of parabolas doesn't describe, and no phonon energy, Huang–Rhys factor, barrier or width is given.", "At a charge of −4 at least one starting structure didn't settle, or moved atoms too far out for this cell, and is left out. That near the conduction-band bottom, and at so high a charge, (−2/−4) may not lie in the gap at all, given the error of the correction for the cell's size.", "In the study in r²SCAN, the last electron at a charge of −2 and −4 is bound hardly more deeply, if at all, than one that traps itself in the perfect crystal, which gains 1.32 eV with its self-interaction avoided. So it may belong or pass to the host, and those charges may not be stable. HSE06 often makes so wide a gap too narrow, by a few tenths of an eV or, in the widest, by over 2 eV, so levels may lie further from one edge or both than is given, and one just inside the true gap may be missed.", "The search can miss holes that are trapped on separate anions, and the hybrid was given a further start for them only where its notes say so, on one choice of atoms. So a state with several holes may lie lower than any here, by some tenths of an eV or more, which would move or add levels on the valence band's side."], "on DD-RSH-CAM": ["Our DFT code then relaxed the perfect cell and nine of the defect's structures in DD-RSH-CAM, on the same lattice. The perfect cell's atoms moved by up to 0.03 Å, which gained 0.12 eV, and the defect's structures were given the same moves beforehand. The valence-band top and the gap of 13.52 eV are DD-RSH-CAM's by our DFT code for the crystal's own cell, whose atoms were relaxed likewise, but on a k-mesh and with its symmetry kept. That narrowed the gap by 0.08 eV. DD-RSH-CAM's share of exact exchange falls from 100% at short range to 39% at long range, which is the inverse of the crystal's electronic permittivity, and is half way between at 0.3 Å.", "The study in r²SCAN has these doubts. At a charge of +1, but for the move of the valence-band top to HSE06's, holes are bound hardly more deeply than in the perfect crystal, if at all, and may lie on the host. So that charge isn't counted. Whether a charge more positive than 0 is stable isn't known, since that turns on an energy that this method can't give. The hybrid started only from its structures and what those became in the other hybrid, so a level beside a charge of +1 isn't settled here either.", "At each structure's end our DFT code searched for a lower electronic state, with the net spin free. The atoms were held in that search, so it can miss a state that is lower only once they have moved. For the states that count it found none more than 0.03 eV lower.", "At a charge of +2 the defect was also relaxed from the structure and spin that it has in HSE06, which gave no clearly lower state that it holds tightly. At a charge of −3 the defect was also relaxed from the structure and spin that it has in HSE06, which gave no clearly lower state that it holds tightly.", "With r²SCAN, VASP also relaxed the states that are stable or nearly so in a larger supercell, of 192 atoms whose images lie 13.7 Å apart, and corrected them likewise. That changed their energies by +0.13 eV at +2, +0.02 eV at +1, +0.10 eV at 0, +0.15 eV at −1, +0.16 eV at −2, +0.25 eV at −3 and +0.59 eV at −4. DD-RSH-CAM wasn't run in that cell, and its energies at those charges are given the same changes. A still larger cell might move a level by up to as much again, either way. Any other charge takes the change of the nearest one that was repeated.", "As the Fermi level rises through the gap, the defect's charge seems to go from +2 to +1, then 0, then −2, then −4. (+2/+1) isn't settled, and came out 3.13 eV above the valence-band top and 10.39 eV below the conduction-band bottom. (+1/0) isn't settled, and came out 4.53 eV above the valence-band top and 8.99 eV below the conduction-band bottom. (0/−2) lies 11.52 eV above the valence-band top and 1.99 eV below the conduction-band bottom. It takes more than one electron at once (negative U), and there the charge −1 lies 0.10 eV higher. (−2/−4) lies 12.48 eV above the valence-band top and 1.04 eV below the conduction-band bottom. It takes more than one electron at once (negative U), and there the charge −3 lies 0.11 eV higher.", "Counting from the valence-band top, the study from r²SCAN's energies, in HSE06's gap of 10.3 eV, has (+2/+1) at 1.27 eV; (+1/0) at 2.47 eV; (0/−2) at 9.04 eV; (−2/−4) at 9.85 eV. That puts (+2/+1) 8.98 eV, (+1/0) 7.78 eV, (0/−2) 1.21 eV and (−2/−4) 0.41 eV below HSE06's conduction-band bottom. Not all of that study's levels are settled.", "At a charge of 0, it has 11 F at 2.62 to 3.19 Å and 3 Y at 2.71 to 2.86 Å, and 2 F atoms have moved 1.9 to 2.5 Å away from it. At a charge of +1, with one unpaired electron and 92% of the atoms' spin on two F, it has 10 F at 2.58 to 3.10 Å and 3 Y at 2.64 to 2.84 Å, and one F atom has moved 2.5 Å away from it. At a charge of +2, it has 10 F at 2.62 to 3.02 Å and 3 Y at 2.63 to 2.82 Å, and 2 F atoms have moved 2.3 to 2.7 Å away from it, and two F have formed a bond of 1.34 Å. At a charge of −2, it has 11 F at 2.62 to 3.13 Å and 3 Y at 2.72 to 2.88 Å, and 2 F atoms have moved 1.9 to 2.5 Å away from it. At a charge of −4, it has 10 F at 2.63 to 3.19 Å and 3 Y at 2.83 to 2.99 Å, and 3 F atoms have moved 2.2 to 2.9 Å off their sites.", "The defect's own relaxation in DD-RSH-CAM gained 1.00 eV at +2, 0.17 eV at +1, 0.13 eV at 0, 0.15 eV at −1, 0.24 eV at −2, 0.27 eV at −3 and 0.26 eV at −4.", "The following capture's numbers are only for information, and aren't settled, since its level isn't. At a charge of +1 the defect can capture an electron from the conduction-band bottom, which frees 8.99 eV. The atoms then rearrange, by 12.7 amu^½ Å in mass-weighted distance, and give 3.39 eV to phonons, so the emission peaks at 5.60 eV. Of that relaxation, 0.53 eV is the correction for the cell's size, mostly for the ions' polarisation beyond it. The motion and its forces are only those within the cell. An atom moves by 1.5 Å or more, even to the nearest copy of the final structure. By the forces that set off that motion, the phonons' mean energy is 60 meV, and so the Huang–Rhys factor is 57. That makes the band 1.06 eV wide at half its height in the cold, and 1.17 eV at 300 K. The two states' parabolas cross 2.3 eV up, which is the classical barrier to capture without light. Any error in DD-RSH-CAM's gap passes into these energies.", "At a charge of −4 at least one starting structure didn't settle, or moved atoms too far out for this cell, and is left out.", "In the study in r²SCAN, the last electron at a charge of −2 and −4 is bound hardly more deeply, if at all, than one that traps itself in the perfect crystal, which gains 1.32 eV with its self-interaction avoided. So it may belong or pass to the host, and those charges may not be stable. In our tests on seven alkali halides, DD-RSH-CAM's gap was within 0.45 eV of the measured one in five, and 0.8 and 1.3 eV too wide in the two fluorides. So this gap may be too wide, and levels may lie nearer one edge or both than is given.", "The search can miss holes that are trapped on separate anions, and the hybrid was given a further start for them only where its notes say so, on one choice of atoms. So a state with several holes may lie lower than any here, by some tenths of an eV or more, which would move or add levels on the valence band's side."]}, "run_times": ["HSE06 single point, with a search for lower states, in our DFT code, 2 runs (96 to 97 atoms): 208 to 589 s each on 8 vCPUs (AMD EPYC).", "HSE06 relaxation, with a search for lower states, in our DFT code, 11 runs (96 to 97 atoms): 277 to 3,799 s each on 8 vCPUs (AMD EPYC, Intel Xeon).", "HSE06 band edges of the host in our DFT code (16 atoms): 16 s on 16 vCPUs (AMD EPYC).", "HSE06 relaxation of the host's own cell in our DFT code (16 atoms): 85 s on 8 vCPUs (AMD EPYC).", "HSE06 band edges of the host in our DFT code (16 atoms): 59 s on 8 vCPUs (AMD EPYC).", "DD-RSH-CAM single point, with a search for lower states, in our DFT code, 2 runs (96 to 97 atoms): 705 to 983 s each on 8 vCPUs (AMD EPYC, Intel Xeon).", "DD-RSH-CAM relaxation, with a search for lower states, in our DFT code, 12 runs (96 to 97 atoms): 832 to 8,160 s each on 8 vCPUs (AMD EPYC, Intel Xeon).", "DD-RSH-CAM band edges of the host in our DFT code (16 atoms): 34 s on 16 vCPUs (AMD EPYC).", "DD-RSH-CAM relaxation of the host's own cell in our DFT code (16 atoms): 115 s on 8 vCPUs (AMD EPYC).", "DD-RSH-CAM band edges of the host in our DFT code (16 atoms): 91 s on 8 vCPUs (AMD EPYC).", "HSE06 single point of a reference in our DFT code (1 atoms): 6 s on 8 vCPUs (AMD EPYC).", "r²SCAN single point, with a search for lower states, in our DFT code, 6 runs (96 to 97 atoms): 74 to 672 s each on 8 vCPUs (AMD EPYC, Intel Xeon).", "r²SCAN single point of a reference in our DFT code (1 atoms): 11 s on 8 vCPUs (Intel Xeon)."]}